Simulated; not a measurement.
{"formula": "SrCu2F8", "space_group": "I-4", "property": "relaxed structure and formation energy", "method": {"name": "r²SCAN", "program": "dft", "known_error": "On oxides and halides in our tests, it missed measured formation enthalpies by 0.07 eV per atom and volumes by 1% on average. Its competing phases and elements may have used any of our builds. Put on one zero, their energies agreed within 0.13 meV per atom in nine of ten, but about one magnetic run in fifty ended in another state."}, "notes": ["A learned potential took the relaxation's first steps, and DFT finished it. No distortion of lower symmetry was looked for, except any that an order of spins or orbitals brings, so the crystal may be unstable against one.", "The hull is built from a list of measured and predicted phases of these elements, in the same method. Most of those were relaxed by a learned potential and then loosely by DFT, which in a few left the potential's cell as it was.", "In our tests the cohesive energies of 22 transition metals missed by 0.4 eV per atom on average, and a compound carries its elements' errors in proportion.", "A label such as Sr1 counts that element's sites, in the structure's order.", "The formation energy is relative to fcc Sr (ferromagnetic in r²SCAN, unlike the real metal; the moments lower that metal by about 8 meV per Sr atom), fcc Cu and F₂ molecules.", "In our tests on oxides and fluorides of Cu or Ag that is beyond divalent, the gap in r²SCAN was typically 45 to 65% narrower than HSE06's, which may itself be too wide."], "values": {"formation_energy_eV_per_atom": -2.315, "energy_above_hull_meV_per_atom": 50, "cohesive_energy_eV_per_atom": 3.83, "band_gap_eV": 1.86, "gap_is_direct": false, "least_direct_gap_eV": 1.89, "density_g_per_cm3": 4.27, "volume_Å3_per_atom": 12.98, "magnetic_order": "none", "dimensions_of_bonding": 3, "is_polar": false, "nearest_neighbours_Å": {"Cu–F": 1.73, "Sr–F": 2.44}, "neighbours": {"Sr1": "12 F (4 at 2.58, 4 at 2.74 and 4 at 2.80 Å) [distorted SrF₁₂ cuboctahedron]", "Sr2": "8 F (4 at 2.44 and 4 at 2.61 Å) [4 more F at 3.13 Å]", "Cu": "4 F (1 at 1.73, 1 at 1.75 and 2 at 1.76 Å) [CuF₄ square]", "F1 and F3": "1 Cu at 1.73 to 1.75 Å and 1 Sr at 2.44 to 2.58 Å", "F2": "1 Cu at 1.76 Å and 2 Sr at 2.61 and 2.80 Å", "F4": "1 Cu at 1.76 Å and 1 Sr at 2.74 Å"}, "shortest_distances_of_other_pairs_Å": {"Sr–Cu": 3.56, "Cu–Cu": 3.84}, "lowest_mixture_of_other_formulas": [{"formula": "CuF3", "space_group": "R-3c", "share_of_atoms": 0.727, "formation_energy_eV_per_atom": -1.662, "structure_is_from": "our own calculations"}, {"formula": "SrF2", "space_group": "Fm-3m", "share_of_atoms": 0.273, "formation_energy_eV_per_atom": -4.24, "structure_is_from": "the Materials Project"}], "energy_above_that_mixture_meV_per_atom": 50}, "structure": {"cell": {"a": 9.149, "c": 6.821}, "sites": [["Sr", "2a", 0, 0, 0], ["Sr", "2c", 0, 0.5, 0.25], ["Cu", "8g", 0.1591, 0.2168, 0.622], ["F", "8g", 0.0174, 0.8296, 0.7004], ["F", "8g", 0.0506, 0.7799, 0.2781], ["F", "8g", 0.1, 0.3878, 0.5458], ["F", "8g", 0.1647, 0.2489, 0.0295]], "relaxed_in": "r²SCAN", "before_relaxation": {"source": "a guess, made by putting other elements into a known structure and scaling its cell", "space_group": "I-4", "cell": {"a": 9.03, "c": 7.011}, "sites": [["Sr", "2a", 0, 0, 0], ["Sr", "2c", 0, 0.5, 0.25], ["Cu", "8g", 0.1606, 0.2208, 0.6252], ["F", "8g", 0.0184, 0.8232, 0.7155], ["F", "8g", 0.0476, 0.7792, 0.2788], ["F", "8g", 0.1032, 0.3922, 0.5348], ["F", "8g", 0.1552, 0.2433, 0.0395]]}}, "notes_on_the_results": {"notes": ["Through its 12 F, Sr1 shares edges with 4 Cu, and corners with 4 Sr and 4 Cu. Through its 8 F, Sr2 shares corners with 4 Sr and 8 Cu. Through its 4 F, Cu shares an edge with 1 Sr, and corners with 3 Sr.", "Another structure of this formula, one from Alexandria in space group C2, lies 4 meV per atom above the crystal, which counts as a tie, and its volume is about 9% larger.", "No moments survive from a start with parallel spins.", "The band gap is indirect, from the zone-boundary point k = (1, 0, 0) to the zone-boundary point k = (0.5, 0.5, 0). The least direct gap lies at a point near k = (0.58, 0.42, 0). Here k is in the reciprocal axes of the conventional cell."]}, "run_times": {"relaxation_and_ground_state": ["The learned potential PET-MAD, first guess at the structure, which DFT may not use (22 atoms): 13 s on 4 vCPUs (AMD EPYC).", "r²SCAN single point (22 atoms, 32 k-points, spin-polarised): 31 s on 4 vCPUs (Intel Xeon).", "r²SCAN single point (22 atoms, 160 k-points): 7 s on 16 vCPUs (AMD EPYC).", "r²SCAN relaxation (22 atoms, 32 k-points, 6 steps): 11 s on 16 vCPUs (AMD EPYC).", "r²SCAN single point with band energies, 2 runs (22 atoms, 32 k-points): 8 s (bands at 43 k-points) and 8 s (bands at 39 k-points) on 16 vCPUs (AMD EPYC).", "Together these used 12 vCPU-minutes."]}}